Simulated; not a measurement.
{"formula": "Cr2CAs", "space_group": "P6_3/mmc", "property": "plasma frequency and Fermi velocity", "method": {"name": "r²SCAN", "program": "The DFT code and BoltzTraP2 26.3.1", "known_error": "In our tests on 28 metals, its plasma frequencies missed the measured ones by 13% in the median and were mostly too high, most of all in the magnets Fe and FeSn, at 1.7 and 2.6 times the measured."}, "notes": ["BoltzTraP2 interpolated the bands from 192 irreducible k-points. The sums over the Fermi surface are at 300 K, without spin–orbit coupling. The plasma frequency is Drude's, unscreened. All electrons are taken to have one mean free path λ, which isn't calculated. Correlations that make electrons heavier are left out.", "These are the figures of the magnetic order that is given, and can change much with that order.", "The remaining notes are on the crystal's structure and ground state.", "r²SCAN puts the magnetic metals Cr, Fe and Co too low in energy beside many of their compounds, so one that has been made can seem unstable, most of all where that element is among its competing phases.", "r²SCAN can give a metal moments that are too large, or that the real one lacks, and can choose the wrong order."], "structure": {"cell": {"a": 3.138, "c": 11.201}, "sites": [["Cr", "4f", "1/3", "2/3", 0.589], ["C", "2a", 0, 0, 0], ["As", "2c", "1/3", "2/3", 0.25]], "relaxed_in": "r²SCAN", "starting_structure": "a calculated one from the Open Quantum Materials Database"}, "values": {"plasma_frequency_eV": 2.95, "rms_fermi_velocity_1e5_m_per_s": 3.06, "resistivity_times_mean_free_path_1e-16_ohm_m2": 18.4, "lowest_plasma_frequency_eV": 2.8, "highest_plasma_frequency_eV": 3.03, "resistivity_times_mean_free_path_along_best_axis_1e-16_ohm_m2": 18.2, "resistivity_times_mean_free_path_along_worst_axis_1e-16_ohm_m2": 18.8}, "ground_state": {"method": "r²SCAN", "program": "dft", "energy_above_hull_meV_per_atom": 71, "magnetic_order": "antiferromagnetic"}, "notes_on_the_results": {"notes": ["The plasma frequency is 3.03 eV in the ab plane and 2.80 along c, with a root mean square of 2.95. On their own k-mesh, these sums have 0.43 states per eV and atom at the Fermi level.", "The resistivity times λ is 18.2 × 10⁻¹⁶ Ω m² in the ab plane and 18.8 along c, with a harmonic mean of 18.4."]}, "run_times": {"this_property": ["r²SCAN single point with band energies, 3 runs (8 atoms, 1,280 k-points, spin-polarised): from 23 s (bands at 81 k-points) to 27 s (bands at 320 k-points) on 16 vCPUs (Intel Xeon), summing to 75 s.", "BoltzTraP2, band interpolation and Boltzmann transport, 2 runs (8 atoms, 12 bands): 3 s (81 irreducible k-points) and 3 s (192 irreducible k-points) on 4 vCPUs (AMD EPYC).", "Together these used 20 vCPU-minutes."]}}